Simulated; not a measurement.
{"formula": "Li2TiS3", "space_group": "C2/m", "property": "effective masses", "method": {"name": "r²SCAN without spin–orbit coupling or phonons, as the bare bands' conductivity masses, averaged over each edge's carriers at 300 K", "program": "The DFT code and BoltzTraP2 26.3.1", "known_error": "In our tests against HSE06 with spin–orbit coupling, r²SCAN's mean masses were 8% off for the electrons of 12 semiconductors and 13% off for the holes of nine, which were mostly too light."}, "notes": ["A carrier's mass is the harmonic mean over directions.", "The distance to the next band is the least at one k-point, among the states within 0.1 eV of the edge.", "Coordinates of k are in the reciprocal axes of the conventional cell."], "structure": {"cell": {"a": 6.175, "b": 10.696, "c": 6.315, "beta": 109.22}, "sites": [["Li", "2a", 0, 0, 0], ["Li", "2d", 0, 0.5, 0.5], ["Li", "4g", 0, 0.3371, 0], ["Ti", "4h", 0, 0.1679, 0.5], ["S", "4i", 0.2254, 0, 0.7343], ["S", "8j", 0.2455, 0.1764, 0.2673]], "relaxed_in": "r²SCAN", "starting_structure": "a calculated one from the Alexandria database"}, "values": {"electron_mass_mₑ": 1.2, "electron_masses_by_direction_mₑ": {"normal to the bc plane": 0.92, "along b": 1.5, "along c": 1.6}, "electron_density_of_states_mass_mₑ": 1.7, "effective_density_of_conduction_states_at_300_K_per_cm3": 5.7e+19, "conduction_bottom_at": "zone-boundary point k = (0, 1, 0)", "distance_to_the_next_conduction_band_eV": 0.06, "hole_mass_mₑ": 0.63, "hole_masses_by_direction_mₑ": {"along a": 0.42, "along b": 0.47, "normal to the ab plane": 3.8}, "hole_density_of_states_mass_mₑ": 1.2, "effective_density_of_valence_states_at_300_K_per_cm3": 3.3e+19, "valence_top_at": "Γ", "distance_to_the_next_valence_band_eV": 0.0}, "ground_state": {"method": "r²SCAN", "program": "dft", "energy_above_hull_meV_per_atom": 0, "magnetic_order": "none"}, "notes_on_the_results": {"notes": ["The remaining notes are on the crystal's structure and ground state.", "At its size, the gap in r²SCAN is typically 20 to 40% too narrow, by our tests, and can be under half the real one."]}, "run_times": {"this_property": ["r²SCAN single point with band energies, 5 runs (12 atoms, 60 k-points): from 4 s (bands at 84 k-points) to 37 s (bands at 298 k-points) on 16 vCPUs, summing to 59 s.", "BoltzTraP2, band interpolation and Boltzmann transport (12 atoms, 7 bands, 597 irreducible k-points): 11 s on 4 vCPUs (Intel Xeon).", "Together these used 16 vCPU-minutes."]}}